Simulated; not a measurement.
{"material": "amorphous As₄₂Se₅₈", "family": "infrared chalcogenide glasses", "design": {"base": "As", "second": "Se", "second_percent": 58, "third": null, "third_percent": 0, "fourth": null, "fourth_percent": 0}, "nominal_atomic_percent": {"As": 42.0, "Se": 58.0}, "method": "One cell of this glass, which learned potentials quenched from the melt and DFT then relaxed. One cell's values scatter about the glass's. The melts were cooled under a load, which was chosen to bring six trial glasses near their measured densities. So fast a quench leaves more disorder than a real glass has, and the composition may really crystallise or unmix. VASP then calculated the cells in r²SCAN+rVV10 at one k-point, without spin. A cell counts as relaxed if no force is over 0.15 eV/Å. A learned potential proposes how the ions follow a strain or a field, and directions in which it slides are pinned. That can leave one cell's modulus a fifth too high. The moduli are Voigt's averages, an upper bound. Neighbours are counted within 0.4 Å of the sum of their covalent radii but not across four-membered rings, and their means are over the atoms. The mean bond length averages each kind of bond's median. The formation energy is from the elements' crystals and molecules, whose runs had their own cutoff and k-meshes, with no correction. The electrons' responses are plain r²SCAN's. The spectrum is of independent electrons on a finer mesh, with the empty bands raised by HSE06's shift. Tauc's line is fitted where α is 100,000 to 400,000 per cm. The index is at 1550 nm, from that spectrum alone. The index leaves out the defects' absorption, below the Tauc gap or under 0.25 eV in r²SCAN. A nearly gapless cell's index can be a fifth from the others'.", "check_against_measurements": {"summary": "Against measurements on chalcogenide films and glasses, this method's mean error, and its root-mean-square error in a change, were: density 3% low and 4% (32 cases, and 1 with no value); Young's modulus 14% low and 20% (32 cases); index 7% high and 11% (18 cases); dielectric constant κ 4% high and 24% (8 cases, and 2 with no value); Tauc gap 22% low and 29% (27 cases). Over amorphous materials of all sorts, they were 1% high and 2% for 50 bond lengths, and 1% high and 13% for 53 coordination numbers. Between like materials the Tauc gap did no better than predicting no change. There were too few cases to judge dielectric constant κ. No formation energy or thermal conductivity was compared.", "properties": {"density": {"bar": "met", "least_change_taken_as_resolved": "10%"}, "Young's modulus": {"bar": "missed, with an error in a change of 20%, against a bar of 13% and 44% for predicting no change", "least_change_taken_as_resolved": "22%"}, "refractive index": {"bar": "missed, with an error in a change of 11%, against a bar of 3.5% and 22% for predicting no change", "least_change_taken_as_resolved": "13%"}, "mean bond length": {"bar": "missed, with an error in a change of 2.7% among films, against a bar of 2% and 22% for predicting no change", "least_change_taken_as_resolved": "4%"}, "mean coordination number": {"bar": "missed, with an error in a change of 13% (15% among films), against a bar of 10% and 69% for predicting no change", "least_change_taken_as_resolved": "17%"}}, "failed": {"Tauc gap, between like materials": "an error in a change of 29%, against a bar of 9% and 24% for predicting no change"}}, "atoms_in_the_cell": {"As": 42, "Se": 58}, "density_g_per_cm3": 4.522, "youngs_modulus_gpa": 12.333, "mean_coordination": 2.42, "mean_bond_length_angstrom": 2.433, "formation_energy_ev_per_atom": -0.043, "bulk_modulus_gpa": 13.141, "shear_modulus_gpa": 4.59, "failures": [], "structure_from_the_learned_potential": {"cubic_cell_side_angstrom": 14.208, "positions_angstrom": {"As": [[6.201, 12.45, 12.229], [0.901, 8.451, 11.198], [4.198, 0.562, 9.215], [13.308, 10.456, 13.654], [2.743, 3.488, 10.597], [6.361, 13.056, 1.499], [2.185, 10.951, 2.542], [7.76, 6.056, 13.348], [5.517, 14.011, 5.053], [0.988, 1.048, 12.772], [12.659, 6.186, 2.13], [4.09, 5.508, 13.172], [10.96, 7.894, 13.903], [7.556, 4.168, 3.176], [2.386, 11.553, 11.105], [2.016, 2.494, 7.114], [7.745, 9.714, 9.904], [11.671, 8.968, 3.707], [13.181, 9.175, 7.065], [4.233, 8.43, 7.033], [10.343, 3.309, 8.712], [10.406, 11.763, 4.922], [2.234, 13.964, 4.63], [2.129, 0.157, 2.155], [8.716, 0.377, 3.316], [11.409, 4.98, 12.856], [8.545, 2.814, 12.681], [4.358, 6.373, 3.483], [1.924, 6.084, 6.885], [0.476, 1.934, 2.839], [8.385, 11.676, 13.198], [3.921, 2.059, 0.149], [7.853, 8.416, 6.911], [0.001, 12.408, 10.801], [11.776, 11.997, 8.993], [7.459, 4.688, 6.518], [11.153, 2.952, 2.264], [2.214, 7.7, 1.183], [10.129, 14.183, 11.526], [11.421, 6.77, 9.685], [11.602, 0.242, 6.656], [4.984, 12.336, 6.928]], "Se": [[8.403, 4.806, 11.317], [6.0, 1.213, 1.069], [13.6, 7.388, 8.744], [10.978, 2.596, 12.993], [1.842, 9.858, 9.456], [6.069, 3.457, 4.944], [5.777, 7.151, 12.615], [0.619, 9.122, 2.427], [2.904, 13.211, 7.896], [10.348, 12.915, 2.809], [2.382, 8.082, 5.486], [11.034, 9.964, 7.813], [4.193, 6.103, 7.667], [1.92, 11.585, 4.909], [8.753, 5.638, 4.709], [12.659, 5.029, 10.81], [12.432, 4.379, 3.695], [5.028, 11.704, 0.035], [5.083, 12.303, 3.396], [3.157, 5.817, 10.962], [4.282, 8.416, 2.163], [6.825, 7.637, 9.019], [10.303, 6.601, 1.666], [9.419, 13.764, 13.836], [10.503, 5.533, 7.788], [13.402, 5.188, 0.056], [12.885, 9.411, 11.496], [10.056, 13.626, 8.352], [6.237, 13.616, 8.57], [9.393, 9.66, 4.244], [5.684, 10.433, 10.984], [6.047, 5.555, 1.93], [0.695, 12.566, 1.582], [13.379, 12.968, 7.471], [12.68, 11.019, 4.487], [1.258, 3.421, 12.504], [9.432, 11.878, 11.023], [2.017, 4.161, 5.367], [12.827, 1.339, 1.488], [12.296, 7.52, 5.567], [5.227, 3.414, 12.771], [2.144, 9.91, 12.843], [7.906, 13.699, 5.414], [1.073, 3.874, 8.893], [7.758, 10.722, 7.688], [5.984, 8.465, 5.358], [2.239, 5.64, 2.423], [11.088, 10.182, 0.456], [14.207, 0.654, 4.849], [8.784, 8.2, 12.94], [13.003, 12.719, 12.857], [12.275, 2.399, 7.487], [3.314, 0.356, 12.773], [8.506, 2.635, 7.303], [0.478, 0.547, 10.463], [8.209, 1.299, 10.841], [4.384, 2.451, 7.679], [10.129, 2.097, 4.284]]}}, "structure_relaxed_by_dft": {"cubic_cell_side_angstrom": 14.157, "positions_angstrom": {"As": [[6.145, 12.423, 12.174], [0.856, 8.416, 11.059], [4.253, 0.589, 9.157], [13.421, 10.461, 13.639], [2.831, 3.594, 10.5], [6.243, 12.975, 1.516], [1.842, 10.802, 2.523], [7.814, 6.043, 13.307], [5.411, 13.942, 4.985], [1.001, 1.142, 12.666], [12.697, 6.018, 2.247], [4.087, 5.632, 13.137], [11.069, 7.868, 13.953], [7.622, 4.274, 3.171], [2.412, 11.483, 10.959], [2.032, 2.485, 7.078], [7.679, 9.687, 9.856], [11.572, 8.866, 3.703], [13.116, 9.186, 7.02], [4.215, 8.475, 6.969], [10.441, 3.213, 8.691], [10.222, 11.648, 4.927], [2.313, 13.788, 4.413], [1.811, 14.042, 1.935], [8.588, 0.31, 3.277], [11.449, 4.955, 12.922], [8.557, 2.838, 12.609], [4.323, 6.451, 3.524], [1.923, 6.041, 6.814], [0.394, 1.838, 2.751], [8.324, 11.638, 13.125], [3.889, 2.097, 0.157], [7.818, 8.443, 6.765], [0.016, 12.379, 10.705], [11.765, 12.09, 8.955], [7.46, 4.616, 6.568], [11.023, 2.856, 2.325], [2.12, 7.583, 1.142], [10.114, 14.115, 11.52], [11.436, 6.761, 9.73], [11.705, 0.263, 6.493], [4.931, 12.296, 6.897]], "Se": [[8.404, 4.831, 11.25], [5.915, 1.224, 1.14], [13.575, 7.327, 8.685], [10.999, 2.583, 12.92], [1.755, 9.84, 9.294], [6.136, 3.433, 4.887], [5.849, 7.258, 12.716], [0.46, 8.862, 2.526], [2.87, 13.241, 7.843], [10.199, 12.754, 2.777], [2.321, 8.094, 5.468], [11.026, 9.961, 7.917], [4.223, 6.13, 7.527], [1.887, 11.472, 4.91], [8.817, 5.608, 4.818], [12.705, 5.054, 10.863], [12.385, 4.197, 3.777], [4.961, 11.638, 0.012], [4.89, 12.219, 3.357], [3.351, 5.914, 10.85], [4.153, 8.437, 2.101], [6.791, 7.64, 8.918], [10.372, 6.553, 1.782], [9.35, 13.718, 13.807], [10.482, 5.488, 7.877], [13.418, 4.958, 0.181], [12.83, 9.428, 11.504], [10.076, 13.71, 8.167], [6.247, 13.532, 8.52], [9.248, 9.554, 4.168], [5.617, 10.432, 10.888], [6.171, 5.842, 2.057], [0.111, 12.363, 1.961], [13.449, 12.921, 7.432], [12.539, 10.901, 4.602], [1.305, 3.518, 12.387], [9.371, 11.859, 10.936], [1.978, 4.104, 5.293], [12.627, 1.17, 1.548], [12.174, 7.461, 5.611], [5.251, 3.525, 12.865], [2.18, 9.852, 12.709], [7.794, 13.557, 5.361], [1.101, 3.911, 8.864], [7.759, 10.721, 7.644], [5.93, 8.58, 5.238], [2.281, 5.532, 2.347], [11.155, 10.175, 0.491], [0.186, 0.751, 4.91], [8.892, 8.172, 13.006], [13.175, 12.752, 12.869], [12.318, 2.469, 7.25], [3.336, 0.453, 12.639], [8.524, 2.571, 7.357], [0.441, 0.585, 10.373], [8.234, 1.314, 10.768], [4.418, 2.499, 7.621], [9.983, 1.986, 4.333]]}}, "run_times": ["melt and quench on a learned NEP in LAMMPS, and an anneal on PET-MAD-S 1.6, 6 runs (100 atoms): 888 to 1,124 s each on 4 vCPUs (AMD EPYC).", "r²SCAN+rVV10 relaxation in VASP, 6 runs (100 atoms): 421 to 1,411 s each on 16 vCPUs (AMD EPYC, Intel Xeon).", "r²SCAN response to a field in VASP, 3 runs (100 atoms): 1,342 to 3,246 s each on 16 vCPUs (AMD EPYC).", "r²SCAN+rVV10 force constants in VASP, 3 runs (100 atoms): 529 to 800 s each on 16 vCPUs (AMD EPYC).", "r²SCAN+rVV10 elastic constants in VASP, 6 runs (100 atoms): 658 to 984 s each on 16 vCPUs (AMD EPYC, Intel Xeon).", "HSE06 levels in VASP, 4 runs (100 atoms): 150 to 220 s each on 16 vCPUs (AMD EPYC).", "r²SCAN optical spectrum in VASP, 4 runs (100 atoms): 362 to 926 s each on 16 vCPUs (AMD EPYC, Intel Xeon).", "r²SCAN response to a field in VASP, with no result: 5,145 s on 16 vCPUs (AMD EPYC)."]}